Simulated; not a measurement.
{"property": "XPS core-level shifts at a defect", "host": "In₀.₅Ga₀.₅As, with In and Ga in alternate (001) planes (the real alloy is mostly random)", "formula": "InGaAs2", "space_group": "P-4m2", "defect": "C on a site of As next to C on a site of As", "symbol": "C_As–C_As(+2)", "charge": 2, "series": ["Core-level shifts of C in In₀.₅Ga₀.₅As, with In and Ga in alternate (001) planes (the real alloy is mostly random)", "Core-level shifts of the host's atoms around a guest on a site of As next to C on a site of As in In₀.₅Ga₀.₅As, with In and Ga in alternate (001) planes (the real alloy is mostly random)"], "method": "Every value is calculated by DFT, and not measured, in the plane-wave PAW program VASP 6.6.1. The cell has 216 sites, on a lattice from r²SCAN in our DFT code, with one mean-value k-point, a cutoff of 410 eV, a finer grid for the density than usual and the PAW files As_GW, C, Ga_GW and In. The In that gets a hole has In_d instead, whose d shell is in the valence, both with the hole and without, but not in the relaxation or the table of atoms. The start is the lowest state of this charge in an earlier search of many sites, shapes and spins, in r²SCAN and HSE06. Its relaxation is in the meta-GGA r²SCAN, as a closed shell. That state's bonds, charges and core levels are used to choose at most three atoms, within 5.5 Å of the defect. On that structure, r²SCAN, the screened hybrid HSE06 and the GGA PBEsol give each one's binding energy as the difference of two total energies (ΔSCF), without and with a whole core hole. Its electron leaves the cell, the valence electrons relax, and the atoms and the other core electrons are held. The hole has no spin, and there is no spin–orbit coupling. Such an energy holds a constant of the PAW file, so only its shift is given, from a reference in the same supercell. Our own code aligns each cell with the perfect one by its far atoms' core levels, and takes out the potential of a charged defect's images, as Kumagai and Oba's point charges (Phys. Rev. B 89, 195205) in the crystal's calculated static permittivity. Bader charges are from critic2, with the smooth valence density summed in the whole density's basins, so they can differ from all-electron ones. None is given for two C atoms that are under 1.3 Å apart, as the division of so short a bond is unreliable. The warm-ups start from neutral atoms' density, which in a charged cell draws a harmless warning from VASP's mixer (BRMIX).", "definitions": "A positive shift is to a higher binding energy. It's that between two peaks of one sample, with one Fermi level, in the limit of few defects. A defect that moves the Fermi level also moves all the peaks together, which isn't counted. A charged defect's own potential is counted, with no screening by free carriers or by a nearby defect of the other sign. The initial-state part is from the Kohn–Sham core level in the ground state, and the screening part is the rest, which is negative where the electrons screen the hole better than at the reference. The final state is the one that an SCF with a closed shell reached, and there are no satellites, widths or intensities. Few atoms lie beside a dilute defect, so a shift doesn't show that its peak could be seen. A small v is a vacancy.", "lab_check": "This method missed its lab check, whose mark was a mean miss of 25%. On 36 shifts of a host's atom with one or two known bonds changed, r²SCAN's mean miss was 0.63 eV, or 56% of the measured shifts' mean size (59% in HSE06 and 52% in PBEsol). Of the 34 that were measured at 0.3 eV or more, it gave 33 the right sign and 1 almost no shift, but it gave the smaller shift of Si–H in silicon the wrong sign. All are lines of O, C, Si, Ge or As, so no metal's line was checked, and none was measured at a lone defect in a bulk crystal. They are of the same bond at a surface, at an interface or in a film, where its strain, screening and charge differ. Our shift was too large in 13 of the 14 where our defect was charged (mostly O–H), and too small in 15 of the 22 where it was neutral. On 6 shifts between two forms of a guest, mostly in heavily doped or implanted samples, r²SCAN's mean miss was 2.55 eV (89%), with every sign right. Most of that miss is from two shifts in SiO₂ between forms of opposite charge, which it made about 2.5 times too large.", "known_error": "In our tests in r²SCAN, a cell about twice as large moved 35 shifts at 16 charged defects by a mean 0.02 eV (1.5% of their mean size) and at most 0.08, and 12 shifts at 6 neutral ones by a mean 0.04 eV (6%) and at most 0.15, at a deep defect in silicon. A cutoff of 600 eV with harder PAW files for the light elements moved 20 shifts by a mean 0.01 eV (0.7%). Like atoms' core levels in the perfect cells differ by up to 0.04 eV, and mostly by under 0.01, so a shift of under 0.1 eV means little. Searching 61 defects again, with three times the random moves, found a lower state at 7 of their 183 stable charges (4%).", "notes": ["In r²SCAN 0.84 electrons lie in Bader basins with no nucleus, in the vacancy or in bonds, and no atom's charge counts them.", "With one k-point, atoms that should be alike beside a deep defect in silicon can differ in their places and shifts, and the most shifted of them is the one given. This host's narrow gap probably gives it the same error."], "lines": [{"line": "C 1s", "atom": "C1", "which": "the defect's own C", "neighbours_in_r²SCAN": "1 C at 1.26 Å and 1 Ga at 2.09 Å", "against": "the line of C_As(-1) in the same crystal", "shift_eV": {"r²SCAN": 1.61, "HSE06": 1.64, "PBEsol": 1.38}, "agreement_between_methods": "The three methods agree on the sign. They span 0.26 eV, or 17% of their mean size.", "parts_in_r²SCAN_eV": {"initial_state": 0.8, "screening": 0.81}, "alignment_and_images_included_in_r²SCAN_eV": 0.43, "reference_sites_in_r²SCAN": [{"neighbours": "2 Ga at 2.03 Å and 2 In at 2.26 Å", "Bader_charge_e": -1.2}]}, {"line": "C 1s", "atom": "C2", "which": "the defect's own C", "neighbours_in_r²SCAN": "1 C at 1.26 Å and 1 Ga at 2.03 Å", "against": "the line of C_As(-1) in the same crystal", "note": "With the hole the lowest empty level lies only 0.17 eV in PBEsol above the highest filled one, at this k-point, and the far atoms feel only part of the charge that they do of a hole in the perfect crystal (74% in PBEsol). So some charge may have fallen towards that hole, or another final state may lie close by, and this shift is less sure.", "shift_eV": {"r²SCAN": 1.64, "HSE06": 1.72, "PBEsol": 1.35}, "agreement_between_methods": "The three methods agree on the sign. They span 0.37 eV, or 24% of their mean size.", "parts_in_r²SCAN_eV": {"initial_state": 1.04, "screening": 0.6}, "alignment_and_images_included_in_r²SCAN_eV": 0.43, "reference_sites_in_r²SCAN": [{"neighbours": "2 Ga at 2.03 Å and 2 In at 2.26 Å", "Bader_charge_e": -1.2}]}, {"line": "In 3d", "atom": "In3", "which": "the In whose bonds the defect changes most, or one of several such, which is on or near a site of its own, 2.0 Å from the nearest part of the defect", "neighbours_in_r²SCAN": "2 C at 2.64 to 3.11 Å, 2 As at 2.70 to 2.80 Å and 1 In at 3.07 Å", "Bader_charge_in_r²SCAN_e": 0.54, "against": "the line of In in the perfect crystal", "shift_eV": {"r²SCAN": 0.74, "HSE06": 0.81, "PBEsol": 0.64}, "agreement_between_methods": "The three methods agree on the sign. They span 0.17 eV, or 23% of their mean size.", "parts_in_r²SCAN_eV": {"initial_state": 0.75, "screening": -0.01}, "alignment_and_images_included_in_r²SCAN_eV": 0.25, "reference_sites_in_r²SCAN": [{"neighbours": "4 As at 2.63 Å", "Bader_charge_e": 0.71}]}], "structure_in_r²SCAN": {"shape": "One C lies 0.63 Å from a 4-fold site of As, with 1 C at 1.26 Å, 1 Ga at 2.09 Å and 2 In at 2.64 Å. One C lies 0.63 Å from a 4-fold site of As, with 1 C at 1.26 Å and 1 Ga at 2.03 Å. A 4-fold site of As is empty, 4.05 Å from the C and 4.81 Å from the C. Those two atoms are 1.26 Å apart. Of the host's other atoms, these have drawn together: In–In from 4.15 to 3.07 Å.", "largest_force_eV_per_Å": 0.03, "triplet_above_the_closed_shell_at_this_structure_and_k_point_eV": 1.14, "references": {"C_As(-1)": "One C lies on a 4-fold site of As, with 2 Ga at 2.03 Å and 2 In at 2.26 Å."}, "primitive_cell_Å": ["4.1530 0.0000 0.0000", "0.0000 4.1530 0.0000", "0.0000 0.0000 5.9224"], "supercell_matrix": [[3, -3, 0], [3, 3, 0], [0, 0, 3]], "nearest_image_Å": 17.6}, "run_times": ["r²SCAN relaxation in VASP, with core levels and a triplet's single point, 2 runs (216 atoms): 2,846 to 2,960 s each on 16 vCPUs (AMD EPYC).", "r²SCAN relaxation of the perfect cell in VASP, with core levels (216 atoms): 1,506 s on 16 vCPUs (AMD EPYC).", "r²SCAN single point in VASP, and its Bader charges in critic2, 3 runs (216 atoms): 931 to 1,553 s each on 16 vCPUs (AMD EPYC, Intel Xeon).", "r²SCAN single points without a core hole and with each, in VASP, from a semilocal warm-up, 5 runs (216 atoms): 1,099 to 2,804 s each on 16 vCPUs (AMD EPYC).", "HSE06 single point without a core hole, in VASP, from a semilocal warm-up, 5 runs (216 atoms): 1,854 to 3,449 s each on 16 vCPUs (AMD EPYC, Intel Xeon).", "HSE06 single point with a core hole, in VASP, from a semilocal warm-up, 6 runs (216 atoms): 2,270 to 3,336 s each on 16 vCPUs (AMD EPYC, Intel Xeon).", "PBEsol single points without a core hole and with each, in VASP, from a semilocal warm-up, 5 runs (216 atoms): 712 to 1,661 s each on 16 vCPUs (AMD EPYC).", "PBEsol single point without a core hole, in VASP, from a semilocal warm-up (216 atoms): 262 s on 16 vCPUs (AMD EPYC)."]}